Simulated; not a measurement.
{"material": "amorphous SiO₂/largely crystalline HfO₂ with an oxide layer of 50% Ra and 50% Th", "family": "dipole layers between amorphous silica and largely crystalline hafnia", "design": {"dopant": "Ra", "codopant": "Th", "share": 50}, "added_cations_1e14_per_cm2": {"Ra": 3.63, "Th": 3.63}, "method": "Learned potentials made this structure. NEP89 quenched the two films, and PET-MAD relaxed them, and then, with every mass set to 25 u, melted the middle of the stack at 5000 K, held it at 3200 K for 4.5 ps, cooled it to 1400 K in 9 ps and then to 100 K, and relaxed it. r²SCAN at 500 eV (PAW, Γ point, dipole correction) then relaxed it for up to 12 steps, towards 0.12 eV/Å. Atoms tagged 0 stayed where the potentials put them, and those tagged 2 moved as one body. The undoped stacks' and crystalline oxides' values were calculated beforehand in the DFT code, with the same PAW files. A threshold shift is the vacuum step of a blank, which is the same stack with a layer of HfO₂, less this stack's.", "check_against_measurements": "This method missed its check: for six elements, differences between mean shifts were 0.32 V off, where 0.25 was allowed and predicting no change gives 0.44. That supports a large change's direction, and not its size. The other quantities are unchecked. No measured shift was compared for Ra. No measured shift was compared for Th.", "limits": "There is no silicon channel, gate metal or fixed charge, and the layer was put at the interface by hand. The potentials have no explicit long-range electrostatics. PET-MAD's energies favour large dipoles more than r²SCAN's do, so it probably exaggerates differences between layers. The slab's free faces can set its gap. The melt's height is fixed by an assumed volume for each oxide, which the added thickness mostly repeats.", "note": "This is one small glass. Its step scatters from glass to glass by 0.6 to 1.2 V, depending on the layer, so only the mean of many is a prediction. A state's shares are as the DFT code divides it among the atoms, and another division would give other shares.", "zero_of_the_shifts": "The blank only adds HfO₂ to HfO₂, which should shift nothing, yet its vacuum step lies 0.26 ± 0.05 V from that of the stack with no layer, for an unknown cause. So the zero of these shifts is unsure by about that much, and those from the blank were mostly more negative than the measured ones.", "threshold_shift_of_all_cells_V": {"mean": -0.759, "standard_error": 0.076, "cells": 128, "mean_from_the_stack_with_no_layer": -0.494}, "r2SCAN": {"vacuum_step_hafnia_less_silica_eV": 0.193, "slab_gap_eV": 3.281, "highest_filled_state_shares": {"O": 0.96, "Si": 0.0, "Hf": 0.04, "Th": 0.0, "Ra": 0.0}, "lowest_empty_state_shares": {"O": 0.42, "Si": 0.05, "Hf": 0.0, "Th": 0.51, "Ra": 0.02}, "threshold_shift_V": -2.117, "largest_force_left_eV_per_angstrom": 0.088, "dopants": {"Ra": {"effective_coordination_number": 6.33, "oxygen_bond_angstrom": 2.879, "share_of_its_oxygens_on_Si": 0.22, "share_of_its_oxygens_on_Hf": 0.91}, "Th": {"effective_coordination_number": 5.62, "oxygen_bond_angstrom": 2.306, "share_of_its_oxygens_on_Si": 0.3, "share_of_its_oxygens_on_Hf": 0.8}}, "Si_O_Si_bridges": 43, "oxygens_on_one_Si": 10, "O_O_bonds": 0}, "structure_from_the_learned_potentials": {"cell_angstrom": [10.5, 10.5, 30.0], "elements": "O O O O O Si O Si O O O O Si O Si O Si O Si O O O O Si O Si Si Si O Si O O O Si O Si Si O Si Si O O Si O O Si O Si O O O O O O O Si Si O O O O Si O O O O O O Si O O Si O O O O Hf O Hf Hf Hf Hf O O O O O O O Hf O O O O O O Hf O Hf Hf O O O O O O Hf O O O O Hf O Hf O O O Hf O Hf O O O O Hf O O O O O Hf Hf Hf O O Hf Hf O O Hf O Hf Hf Hf O Th O Ra Th O Th Th O O O Ra O Ra O O O O O Ra", "tags": "11101000101010011001111111101001000111111101001000110011101000000100001011211122222121222121112122121111212211212121222222112212221211111211211211111111111111111111", "positions_angstrom": [[4.13, 2.028, 9.99], [2.405, 7.659, 9.819], [5.762, 6.317, 11.356], [7.817, 4.798, 7.979], [8.348, 2.757, 11.124], [1.522, 1.25, 6.228], [5.402, 3.393, 7.722], [4.64, 0.647, 6.359], [7.098, 9.833, 15.94], [2.52, 8.545, 5.408], [4.152, 4.869, 9.721], [1.077, 5.396, 6.709], [4.318, 0.522, 9.388], [9.558, 6.74, 7.94], [8.636, 4.002, 6.823], [9.271, 1.124, 9.146], [1.974, 6.668, 11.026], [3.071, 0.876, 6.114], [10.462, 2.067, 8.581], [4.168, 9.714, 14.485], [0.002, 3.842, 12.092], [7.879, 6.834, 9.967], [3.245, 1.938, 14.282], [9.104, 4.157, 11.326], [7.395, 0.427, 10.807], [2.689, 3.294, 15.037], [3.299, 0.449, 14.955], [1.106, 8.886, 6.125], [7.828, 7.604, 12.426], [4.436, 5.568, 5.727], [0.708, 10.421, 5.665], [0.699, 2.761, 9.843], [4.964, 9.688, 5.726], [10.241, 6.297, 6.521], [1.336, 2.779, 5.622], [6.004, 0.213, 11.695], [4.49, 5.352, 11.232], [5.107, 10.1, 10.48], [4.125, 2.556, 11.547], [8.749, 1.269, 10.671], [0.826, 7.456, 11.882], [9.454, 4.883, 9.931], [2.011, 4.146, 6.255], [9.878, 0.583, 11.595], [1.316, 8.785, 7.752], [4.153, 4.334, 8.207], [3.307, 6.264, 11.885], [5.995, 3.208, 6.198], [0.04, 7.7, 5.743], [4.352, 5.691, 7.348], [3.545, 4.538, 14.498], [6.558, 9.901, 12.928], [7.597, 3.036, 6.092], [9.241, 5.176, 5.853], [2.901, 10.241, 9.275], [1.276, 3.67, 11.043], [7.331, 6.422, 11.476], [9.753, 3.099, 7.564], [9.408, 9.306, 13.643], [5.626, 4.54, 5.333], [3.855, 8.33, 7.647], [4.02, 8.399, 6.017], [4.667, 7.1, 5.281], [5.421, 1.825, 5.594], [1.115, 1.322, 7.773], [4.038, 0.667, 16.44], [2.792, 3.655, 7.608], [5.012, 0.698, 7.943], [2.661, 8.774, 8.669], [3.067, 4.83, 5.213], [8.036, 5.089, 12.087], [8.626, 5.834, 8.908], [9.864, 10.439, 16.963], [5.786, 0.279, 21.032], [2.306, 1.917, 24.786], [3.599, 8.022, 16.771], [4.039, 10.116, 20.137], [5.966, 5.404, 20.855], [7.556, 8.315, 24.359], [2.304, 5.729, 23.264], [0.556, 8.316, 24.362], [0.556, 3.064, 24.361], [7.556, 6.842, 22.971], [6.981, 8.032, 20.527], [0.555, 9.566, 22.777], [9.28, 8.786, 19.56], [0.556, 1.593, 22.971], [5.807, 7.17, 24.785], [0.556, 4.316, 22.778], [8.492, 9.079, 17.456], [9.304, 9.609, 24.732], [1.077, 3.506, 14.952], [2.095, 9.427, 18.896], [9.307, 5.531, 21.132], [9.305, 1.917, 24.785], [0.335, 2.699, 17.778], [4.056, 8.315, 24.362], [7.555, 1.592, 22.971], [5.096, 9.303, 16.495], [5.805, 5.728, 23.263], [6.715, 7.678, 17.648], [8.49, 7.533, 15.486], [8.114, 2.793, 19.7], [9.321, 0.229, 21.231], [2.305, 7.168, 24.787], [0.335, 0.853, 19.363], [5.805, 0.479, 23.26], [9.306, 7.168, 24.786], [5.058, 9.884, 18.409], [7.902, 5.641, 18.911], [4.053, 4.314, 22.78], [0.559, 9.694, 20.552], [7.555, 9.566, 22.775], [8.029, 6.011, 16.787], [4.054, 9.565, 22.778], [0.719, 5.372, 18.83], [2.303, 9.61, 24.735], [2.305, 0.48, 23.262], [0.556, 6.843, 22.972], [9.306, 0.48, 23.26], [5.805, 1.919, 24.786], [5.805, 4.36, 24.737], [8.104, 2.23, 16.77], [4.424, 5.821, 18.295], [7.555, 3.064, 24.362], [4.056, 1.592, 22.972], [2.029, 6.024, 16.54], [4.055, 6.841, 22.975], [7.553, 4.316, 22.778], [2.302, 4.359, 24.738], [7.704, 4.468, 20.634], [9.306, 5.729, 23.262], [7.587, 9.852, 20.621], [9.524, 4.867, 16.185], [4.181, 7.954, 20.019], [0.802, 4.449, 16.871], [5.846, 6.912, 19.423], [9.305, 4.358, 24.734], [2.259, 0.193, 21.192], [9.076, 1.632, 18.307], [5.806, 9.61, 24.734], [9.805, 6.758, 19.548], [7.264, 8.607, 14.318], [4.056, 3.064, 24.362], [7.729, 0.097, 18.685], [9.575, 8.9, 11.654], [6.432, 4.932, 16.33], [1.464, 3.014, 20.516], [1.875, 0.846, 17.633], [5.706, 7.633, 15.018], [2.534, 7.122, 18.683], [4.475, 5.929, 15.942], [2.523, 2.924, 11.76], [5.101, 1.461, 12.261], [4.858, 3.95, 11.936], [0.935, 7.946, 14.983], [1.75, 0.076, 15.35], [9.472, 1.782, 14.652], [3.411, 1.407, 19.198], [9.665, 7.326, 17.601], [2.832, 3.213, 16.697], [1.531, 5.184, 10.509], [0.923, 7.625, 20.37], [5.641, 2.43, 17.8]]}, "structure_after_r2SCAN": {"cell_angstrom": [10.5, 10.5, 30.0], "elements": "O O O O O Si O Si O O O O Si O Si O Si O Si O O O O Si O Si Si Si O Si O O O Si O Si Si O Si Si O O Si O O Si O Si O O O O O O O Si Si O O O O Si O O O O O O Si O O Si O O O O Hf O Hf Hf Hf Hf O O O O O O O Hf O O O O O O Hf O Hf Hf O O O O O O Hf O O O O Hf O Hf O O O Hf O Hf O O O O Hf O O O O O Hf Hf Hf O O Hf Hf O O Hf O Hf Hf Hf O Th O Ra Th O Th Th O O O Ra O Ra O O O O O Ra", "tags": "11101000101010011001111111101001000111111101001000110011101000000100001011211122222121222121112122121111212211212121222222112212221211111211211211111111111111111111", "positions_angstrom": [[4.148, 2.005, 10.011], [2.419, 7.649, 9.801], [5.758, 6.281, 11.337], [7.817, 4.798, 7.979], [8.326, 2.794, 11.028], [1.522, 1.25, 6.228], [5.402, 3.393, 7.722], [4.64, 0.647, 6.359], [7.041, 9.63, 16.09], [2.52, 8.545, 5.408], [4.157, 4.848, 9.714], [1.077, 5.396, 6.709], [4.341, 0.506, 9.413], [9.558, 6.74, 7.94], [8.636, 4.002, 6.823], [9.298, 1.108, 9.178], [1.968, 6.662, 11.019], [3.071, 0.876, 6.114], [10.462, 2.067, 8.581], [4.073, 9.639, 14.528], [0.002, 3.832, 12.07], [7.85, 6.823, 9.946], [3.185, 1.832, 14.31], [9.114, 4.162, 11.304], [7.359, 0.446, 10.837], [2.682, 3.204, 15.084], [3.195, 0.362, 15.02], [1.106, 8.886, 6.125], [7.786, 7.592, 12.442], [4.436, 5.568, 5.727], [0.708, 10.421, 5.665], [0.724, 2.767, 9.817], [4.964, 9.688, 5.726], [10.241, 6.297, 6.521], [1.336, 2.779, 5.622], [5.998, 0.152, 11.755], [4.483, 5.326, 11.236], [5.106, 10.065, 10.5], [4.121, 2.518, 11.581], [8.72, 1.277, 10.696], [0.806, 7.434, 11.848], [9.479, 4.899, 9.91], [2.011, 4.146, 6.255], [9.803, 0.623, 11.693], [1.316, 8.785, 7.752], [4.153, 4.334, 8.207], [3.309, 6.254, 11.858], [5.995, 3.208, 6.198], [0.04, 7.7, 5.743], [4.352, 5.691, 7.348], [3.544, 4.435, 14.51], [6.565, 9.824, 12.972], [7.597, 3.036, 6.092], [9.241, 5.176, 5.853], [2.913, 10.242, 9.259], [1.281, 3.663, 11.041], [7.323, 6.423, 11.468], [9.753, 3.099, 7.564], [9.343, 9.248, 13.821], [5.626, 4.54, 5.333], [3.855, 8.33, 7.647], [4.02, 8.399, 6.017], [4.667, 7.1, 5.281], [5.421, 1.825, 5.594], [1.115, 1.322, 7.773], [3.942, 0.56, 16.503], [2.792, 3.655, 7.608], [5.012, 0.698, 7.943], [2.661, 8.774, 8.669], [3.067, 4.83, 5.213], [8.054, 5.103, 12.057], [8.626, 5.834, 8.908], [9.835, 10.147, 17.144], [5.788, -0.017, 21.212], [2.335, 1.601, 24.99], [3.59, 7.868, 16.894], [4.077, 9.935, 20.229], [5.957, 5.15, 21.047], [7.584, 7.999, 24.563], [2.333, 5.413, 23.468], [0.584, 8.0, 24.566], [0.584, 2.748, 24.565], [7.585, 6.526, 23.175], [6.986, 7.759, 20.697], [0.584, 9.25, 22.981], [9.263, 8.53, 19.76], [0.585, 1.277, 23.175], [5.835, 6.854, 24.989], [0.585, 4.0, 22.982], [8.396, 8.886, 17.7], [9.332, 9.293, 24.936], [1.07, 3.396, 15.04], [2.055, 9.217, 19.014], [9.316, 5.3, 21.315], [9.333, 1.601, 24.989], [0.336, 2.443, 17.837], [4.085, 7.999, 24.566], [7.583, 1.276, 23.175], [4.997, 9.222, 16.531], [5.833, 5.412, 23.467], [6.731, 7.432, 17.815], [8.394, 7.26, 15.511], [8.107, 2.58, 19.894], [9.35, -0.064, 21.443], [2.334, 6.852, 24.991], [0.329, 0.641, 19.554], [5.833, 0.163, 23.465], [9.334, 6.852, 24.99], [5.026, 9.776, 18.453], [7.888, 5.406, 19.086], [4.082, 3.998, 22.984], [0.576, 9.458, 20.73], [7.584, 9.25, 22.979], [8.007, 5.804, 16.92], [4.082, 9.249, 22.982], [0.734, 5.174, 18.96], [2.332, 9.294, 24.939], [2.333, 0.164, 23.466], [0.584, 6.527, 23.176], [9.334, 0.164, 23.464], [5.834, 1.603, 24.99], [5.833, 4.044, 24.941], [8.092, 2.001, 16.986], [4.378, 5.62, 18.44], [7.584, 2.748, 24.566], [4.084, 1.276, 23.176], [2.015, 5.864, 16.677], [4.084, 6.525, 23.179], [7.582, 4.0, 22.982], [2.331, 4.043, 24.942], [7.71, 4.242, 20.828], [9.334, 5.413, 23.466], [7.61, 9.574, 20.844], [9.542, 4.694, 16.377], [4.226, 7.79, 20.1], [0.823, 4.253, 17.012], [5.865, 6.646, 19.581], [9.333, 4.042, 24.939], [2.297, -0.097, 21.371], [9.058, 1.427, 18.517], [5.834, 9.294, 24.938], [9.797, 6.502, 19.705], [7.222, 8.467, 14.45], [4.084, 2.748, 24.566], [7.729, -0.117, 18.929], [9.556, 8.915, 11.832], [6.388, 4.779, 16.435], [1.546, 2.728, 20.776], [1.842, 0.638, 17.796], [5.618, 7.536, 15.072], [2.532, 6.954, 18.796], [4.433, 5.782, 16.058], [2.518, 2.894, 11.754], [5.082, 1.412, 12.293], [4.856, 3.919, 11.925], [0.666, 7.862, 15.414], [1.646, 0.018, 15.43], [9.57, 1.523, 14.906], [3.382, 1.231, 19.343], [9.595, 7.143, 17.746], [2.89, 3.144, 16.733], [1.548, 5.171, 10.489], [0.927, 7.39, 20.511], [5.575, 2.313, 17.914]]}, "run_times": ["melt and quench of 2 cells with the learned potential PET-MAD, 64 runs (164 atoms): 2,146 to 8,077 s each on 4 vCPUs (AMD EPYC, Intel Xeon).", "r²SCAN relaxation, 128 runs (164 atoms): 296 to 2,464 s each on 16 vCPUs (AMD EPYC, Intel Xeon).", "HSE06 single point, 4 runs (164 atoms): 992 to 1,272 s each on 16 vCPUs (Intel Xeon)."]}